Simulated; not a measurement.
{"formula": "Cu4Sn2S5", "space_group": "R-3m", "property": "optical response and colour of a metal", "method": {"name": "r²SCAN", "program": "dft", "known_error": "In our tests on 21 metals, its reflectance near 633 nm missed the measured one by 4 percentage points in the median, but by 19 to 28 in copper, TiN and AuAl₂, and in an earlier test by 38 in VN."}, "notes": ["The spectrum is that of independent particles, without local fields or spin–orbit coupling. The free electrons' damping isn't calculated, but taken as 0.1 eV. The transitions between bands are smeared by 0.1 eV, and their lifetimes, which would smooth peaks and dips, are left out.", "A reflectance is a flat surface's at normal incidence, and the colour is that of its mirror reflection in daylight. They and ε are means over polarisations. The film is free-standing and has that mean ε, and the sunlight is AM1.5G. The sphere is far smaller than the wavelength, and a value for a range is a mean over photon energy.", "r²SCAN puts the filled d bands of Cu too high, so any transitions from them begin too low, in a true metal by some tenths of an eV.", "The lowest plasmon is taken as the first energy at which ε₁ rises through zero with an ε₂ under 2, or under 5 if that zero is sharp. The strongest peak of energy loss can lie far higher. Over 8 eV ε₁ often grazes zero, so the plasmon can be many eV wide, and another zero could have counted. Its energy hasn't been tested against measurement."], "values": {"unscreened_plasma_energy_of_free_electrons_eV": 2.57, "least_unscreened_plasma_energy_over_polarisations_eV": 1.85, "polarisation_of_plasmon_and_onset": "across c", "lowest_plasmon_eV": 17.42, "interband_onset_eV": null, "reflectance_percent": {"450 nm": 44, "550 nm": 41, "633 nm": 33, "650 nm": 32}, "permittivity_at_633_nm": {"ε1": 10, "ε2": 6.8}, "interband_ε2": {"0.5 eV": 32, "0.75 eV": 18, "1 eV": 7.9, "1.25 eV": 9.5, "1.5 eV": 5.4, "2 eV": 6.6, "3 eV": 16, "5 eV": 8.8}, "colour_CIELAB": {"L*": 69, "a*": -7, "b*": -6, "C*": 9}, "sunlight_absorbed_by_an_opaque_piece_percent": 59, "daylight_through_a_10_nm_film_percent": 35, "width_of_hyperbolic_range_eV": 0.0, "absorption_of_a_small_sphere_in_water_um2_per_um3": {"400 to 700 nm": 10, "700 to 1350 nm": 9.4}, "mean_interband_ε2_from_800_to_2500_nm": 13}, "structure": {"cell": {"a": 3.822, "c": 49.237}, "sites": [["Cu", "6c", 0, 0, 0.0903], ["Cu", "6c", 0, 0, 0.1856], ["Sn", "6c", 0, 0, 0.37], ["S", "3a", 0, 0, 0], ["S", "6c", 0, 0, 0.1359], ["S", "6c", 0, 0, 0.26]], "relaxed_in": "r²SCAN", "starting_structure": "a calculated one from the Alexandria database"}, "ground_state": {"method": "r²SCAN", "program": "dft", "energy_above_hull_meV_per_atom": 119, "magnetic_order": "none"}, "notes_on_the_results": {"notes": ["The free electrons' plasma energy is 2.57 eV (2.9 across c and 1.9 along c). The plasmon is given for light polarised across c, where the crystal conducts best. That polarisation's ε₁ first rises through zero at 1.10 eV, but with an ε₂ of 9.8 that is too damped to count as a plasmon. The lowest zero that is sharp, or has little loss, is the plasmon at 17.42 eV.", "Up to 8 eV, the mean ε₂ of the transitions between bands has local peaks of 16 at 2.9 eV and 9.1 at 4.9 eV. For light polarised across c, the ε₂ of the transitions between bands is already over 1 at 0.3 eV, the lowest energy that is looked at, so no onset is given. A clear window, in which it stays under 1 just above the plasmon, is looked for only where the plasmon lies under 5 eV.", "At 633 nm, depending on the polarisation, it reflects 31% across c and 36% along c, a contrast of 6 points by the unrounded values.", "Between 0.5 and 5 eV, a small sphere of it in water absorbs with its most prominent peak at 3.72 eV, where its cross-section for each volume is 45 μm² per μm³ and ε is 0.44 + 5.9i for the polarisation that absorbs most. The sphere's plasmon needs ε₁ near −3.5 and a small ε₂.", "From 4.92 eV to 6.39 eV, ε₁ is negative for one polarisation and positive for another, and that is the widest of several such stretches. But to count as hyperbolic it has to be larger in size than ε₂ in both, and no such range is 0.05 eV wide. Within that stretch it comes nearest at 5.09 eV, where ε is 2.3 + 6.9i across c and −4.1 + 12i along c."]}, "run_times": {"this_property": ["r²SCAN single point with independent-particle optics (11 atoms, 361 k-points, 129 bands, k·p interpolation between the k-points): 51 s on 4 vCPUs (AMD EPYC)."]}}